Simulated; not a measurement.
{"formula": "Ba2TiGe2O8", "space_group": "P4bm", "property": "relaxed structure and ground state", "method": {"name": "PBE0", "program": "dft", "in_general": "The crystal is relaxed with density functional theory in a plane-wave PAW code, using PBE0, a hybrid functional with a quarter of exact exchange, with spin. DFT starts from a learned potential's guess (PET-MAD or PET-OMat) where that lies near the starting structure, and from the starting structure too where the guess goes far. A few collinear magnetic orders are tried wherever a moment survives, and the relaxation keeps the starting symmetry unless such an order lowers it. All this is at 0 K, for perfectly ordered crystals, without zero-point energy, spin–orbit coupling, a Hubbard U or long-range dispersion forces. Here r²SCAN relaxes each crystal first and searches its magnetic orders. PBE0 then relaxes it again on a coarser k-mesh, and its energy is corrected to the usual mesh by the change that r²SCAN shows between the two. In HSE06, where we tested it, that leaves an error of about 2 meV per atom in an insulator, and up to 20 in a metal. Where both functionals give a crystal no moments and a gap of over 0.15 eV, and r²SCAN shows that the coarser mesh displaces its structure, that is corrected in the same way."}, "structure": {"cell": {"a": 8.75, "c": 5.409}, "sites": [["Ba", "4c", 0.172, 0.672, 0], ["Ti", "2a", 0, 0, 0.438], ["Ge", "4c", 0.3678, 0.8678, 0.4748], ["O", "2a", 0, 0, 0.7465], ["O", "2b", 0.5, 0, 0.3409], ["O", "4c", 0.3717, 0.8717, 0.7906], ["O", "8d", 0.081, 0.1984, 0.3268]], "relaxed_in": "PBE0", "starting_structure": "a measured one from the Crystallography Open Database", "before_relaxation": {"space_group": "Cmm2", "cell": {"a": 12.292, "b": 12.31, "c": 5.366}, "sites": [["Ba", "4d", 0.1723, 0, 0], ["Ba", "4e", 0, 0.3277, 0.0007], ["Ti", "4c", 0.25, 0.25, 0.5377], ["Ge", "4d", 0.3695, 0, 0.5037], ["Ge", "4e", 0, 0.1325, 0.5142], ["O", "2a", 0, 0, 0.6548], ["O", "2b", 0, 0.5, 0.6348], ["O", "4c", 0.25, 0.25, 0.2177], ["O", "4d", 0.3734, 0, 0.189], ["O", "4e", 0, 0.1246, 0.1925], ["O", "8f", 0.1143, 0.1914, 0.6548], ["O", "8f", 0.1922, 0.3924, 0.6368]]}}, "values": {"volume_Å3_per_atom": 15.93, "density_g_per_cm3": 4.78, "band_gap_eV": 6.36, "least_direct_gap_eV": 6.43, "magnetic_order": "none"}, "measured": ["Measured at an unlisted temperature, in space group Cmm2: a = 12.292 Å, b = 12.310 Å and c = 5.366 Å (Nippon Kagaku Kaishi, page 1557, 1981; COD 1535735). The relaxed volume is 2.0% larger. The relaxed crystal is more symmetric than the measured one: its cell's shape differs by strains of up to 0.1%, and its atoms are displaced by up to 0.11 Å."], "notes_on_the_results": {"notes": ["Relaxed Ba₂TiGe₂O₈: space group P4bm, 26 atoms in the primitive cell, 15.93 Å³ per atom, 4.78 g/cm³", "The crystal began in space group Cmm2 with 26 atoms in the primitive cell, and ended within 0.03 Å of this higher symmetry.", "Neighbours: Ba has 10 O (8 at 2.72 to 3.05 and 2 at 3.52 Å) and 1 Ge at 3.53 Å [3 more O at 4.15 to 4.24 Å]. Ti has 5 O (1 at 1.67 and 4 at 1.97 Å) [TiO₅ square pyramid]. Ge has 4 O (1 at 1.71, 2 at 1.74 and 1 at 1.79 Å) [GeO₄ tetrahedron, angles 101 to 118°]. O1 has 1 Ti at 1.67 Å and 4 Ba at 3.52 Å. O2 has 2 Ge at 1.79 Å (132° apart) and 2 Ba at 2.82 Å. O3 has 1 Ge at 1.71 Å and 3 Ba (1 at 2.72 and 2 at 2.89 Å). O4 has 1 Ge at 1.74 Å, 1 Ti at 1.97 Å (Ge–O–Ti 135°) and 2 Ba at 2.80 and 3.05 Å. The shortest Ge–Ge distance is 3.27 Å and Ti–Ge 3.43 Å.", "DFT ends in this structure both from the starting structure and from a learned potential's guess. Those two relaxations were in r²SCAN, from whose result PBE0 went on.", "Formation energy: −2.587 eV per atom, from bcc Ba (space group Im-3m), ω-Ti (space group P6/mmm; PBE0 puts this form 12 meV per atom lower than hcp Ti), Ge (space group Fd-3m) and O₂ molecules.", "Magnetism: no moments.", "r²SCAN had relaxed the crystal to 15.84 Å³ per atom.", "The first relaxation, in r²SCAN, raised the starting structure's symmetry, so PBE0 began with the higher symmetry.", "Band gap (PBE0): 6.36 eV, indirect, from a point near k = (0.25, 0.25, 0) to Γ. At their nearest, the two edges' k-points lie 0.25 Å⁻¹ apart. The least direct gap is 6.43 eV, at Γ. On this structure r²SCAN's gap is 4.52 eV, and its least direct gap is 4.57 eV. Here k is in the reciprocal axes of the conventional cell."]}, "run_times": {"this_calculation": ["r²SCAN single point, 3 runs (26 atoms): from 10 s (8 k-points) to 42 s (24 k-points, spin-polarised) on 4 vCPUs (Intel Xeon), summing to 93 s.", "r²SCAN single point (26 atoms, 90 k-points): 20 s on 16 vCPUs (Intel Xeon).", "r²SCAN relaxation, 2 runs (26 atoms): 20 s (24 k-points, 8 steps) and 25 s (90 k-points, 2 steps) on 16 vCPUs (Intel Xeon).", "r²SCAN relaxation (26 atoms, 16 k-points, 5 steps): 25 s on 4 vCPUs (Intel Xeon).", "PBE0 relaxation (26 atoms, 8 k-points, 6 steps): 63 s on 16 vCPUs (Intel Xeon).", "r²SCAN single point with band energies, 2 runs (26 atoms, 24 k-points): 24 s (bands at 34 k-points) and 35 s (bands at 47 k-points) on 16 vCPUs (Intel Xeon).", "PBE0 single point with band energies (26 atoms, 16 k-points, bands at 5 k-points): 75 s on 16 vCPUs (Intel Xeon).", "Together these used 78 vCPU-minutes."]}}